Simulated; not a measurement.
{"case": "C in place of As at the interface of In₀.₂₅Ga₀.₇₅As on GaAs(001)", "method": "The results below are calculated by density functional theory, and not measured. Each follows the name of its functional. The learned potential PET-MAD relaxed 71 starting structures. From its lowest and displacements of the best, r²SCAN in our DFT code (PAW, 500 eV, Gaussian smearing of 0.1 eV) relaxed 18 to 0.02 eV/Å on a shifted 3×3 k-mesh, and gave the listed sites' values on 7×7. The cell keeps the clean superlattice's size. HSE06, also in our DFT code, ran on the whole cell at r²SCAN's structures. Its value is its difference from r²SCAN on 2×2, added to r²SCAN's. Taking that on 2×2 with another shift instead moves the energies and shifts that are given by up to 0.02 eV. Band edges are the bulk crystal's in the same functional, placed in the cell by the potential at its atoms. For the lower density, only each region's lowest site, and any undistorted rival of a distorted one, were relaxed again by r²SCAN in a wider cell, with spin where they had it and values on 4×4. The meshes leave a change of under about 0.03 eV between the densities unresolved. A site has spin only where a moment is given. Nothing has spin–orbit coupling.", "check_against_measurements": "Eight partition energies, of B, P and As between Si or Ge and SiGe and of Be and Zn at junctions on GaAs and InP, were compared with values worked out from measured concentrations, after scaling to the measured alloy where that differed. r²SCAN had the preferred side right in all eight and missed them by 0.05 eV (root mean square), and HSE06 by 0.07 eV, against 0.12 eV for guessing no preference. Arsenic was tested only against Ge, and the values on Si are means over two ordered alloys, of which that with 25% Ge gave P no preference. No measurement tested the segregation energies to the interface itself, the shifts, the offsets, any interstitial, any other dopant or host, or any other sort of junction.", "numerical_checks": "In 13 cases at such junctions, r²SCAN single points in VASP came within 0.02 eV of our DFT code's for one segregation energy each and any shift, and a finer k-mesh moved those by up to 0.02 eV. A longer search found no lower site for that energy. In eight more, with Li, Na, Cu, Br, Tl, Pb, Sc and Cd, r²SCAN in VASP came within 0.03 eV.", "limits": "This is one ordered interface at 0 K, with one dopant atom in each cell. It has no steps, dislocations, vacancies, clusters or second phases, which can dominate a real sample, and nothing tests whether so much of the dopant would dissolve.", "interface": "Calculated figures here are r²SCAN's, unless another method is named. The cell is a coherent (001) superlattice of 28 Å of GaAs and 29 Å of In₀.₂₅Ga₀.₇₅As, in the zinc-blende structure, at r²SCAN's lattice constant of GaAs (a = 5.667 Å). The In₀.₂₅Ga₀.₇₅As is compressed by 2.0% in the plane. The In₀.₂₅Ga₀.₇₅As is an ordered stand-in for the random alloy, in which every As has one In and three Ga neighbours. Its cation planes are alternately half In and pure Ga, and the boundary is taken at the plane of Ga before the first with In. The atoms and the period were relaxed in r²SCAN from the ideal lattice's sites. No intermixed or stepped interface was tried, and there are no dislocations.", "definitions": "The segregation energy is that of the cell with C on the lowest site found at the interface, less that with it on the lowest found in one side's interior, both in place of As. It is negative where the dopant prefers the interface, which reaches from about 4.5 Å under the boundary to 3.7 Å over it. The boundary is the height at which GaAs, below, meets In₀.₂₅Ga₀.₇₅As. The energies in sites count from that lowest site at the interface. Every cell is neutral and has one dopant, so in an interior too the dopants form a sheet. Its carriers can pass to the other side, 1 to 2 nm away, so that reference isn't a bulk crystal's at a set Fermi level. The shift is the rise that the dopant gives to the bands of In₀.₂₅Ga₀.₇₅As against those of GaAs, from the electrostatic potential at each side's deep atoms, followed along its slope to the boundary. Only one of the cell's two interfaces is doped. An offset is the edge of In₀.₂₅Ga₀.₇₅As less that of GaAs. It wasn't tried in place of Ga or In or as an interstitial, where it may lie lower.", "dopant_density_in_1e14_per_cm2": 1.56, "segregation_energy_eV": {"from the interior of GaAs": {"r2SCAN": -0.1, "HSE06": -0.09}, "from the interior of In₀.₂₅Ga₀.₇₅As": {"r2SCAN": 0.02, "HSE06": 0.02}}, "band_offset_shift_eV": {"r2SCAN": null, "HSE06": null}, "lowest_site_at_the_interface": {"relaxed_in": "r2SCAN", "place": "the first atomic layer of In₀.₂₅Ga₀.₇₅As", "sort": "in place of As", "height_over_the_boundary_A": 1.4, "neighbours": "3 Ga at 2.03 to 2.04 Å and 1 In at 2.23 Å", "replaces_atom": 81}, "partition_energy_eV": {"inside In₀.₂₅Ga₀.₇₅As less inside GaAs": {"r2SCAN": -0.12, "HSE06": -0.11}}, "band_offsets_eV": {"r2SCAN": {"clean": {"valence": 0.11, "conduction": -0.23}}, "HSE06": {"clean": {"valence": 0.12, "conduction": -0.24}}}, "at_a_lower_density_in_r2SCAN": {"dopant_density_in_1e14_per_cm2": 0.78, "segregation_energy_eV": {"from the interior of GaAs": -0.1, "from the interior of In₀.₂₅Ga₀.₇₅As": 0.03}, "band_offset_shift_eV": null, "neighbours_at_the_interface": "3 Ga at 2.03 Å and 1 In at 2.22 Å"}, "sites": [{"relaxed_in": "r2SCAN", "place": "the interior of GaAs", "sort": "in place of As", "height_over_the_boundary_A": -15.6, "neighbours": "4 Ga at 2.05 Å", "replaces_atom": 33, "counts_as_the_interface": false, "energy_eV": {"r2SCAN": 0.1, "HSE06": 0.09}}, {"relaxed_in": "r2SCAN", "place": "the eighth atomic layer of GaAs", "sort": "in place of As", "height_over_the_boundary_A": -9.9, "neighbours": "4 Ga at 2.05 Å", "replaces_atom": 49, "counts_as_the_interface": false, "energy_eV": {"r2SCAN": 0.1}}, {"relaxed_in": "r2SCAN", "place": "the fourth atomic layer of GaAs", "sort": "in place of As", "height_over_the_boundary_A": -4.3, "neighbours": "4 Ga at 2.05 to 2.06 Å", "replaces_atom": 65, "counts_as_the_interface": true, "energy_eV": {"r2SCAN": 0.09}, "band_offset_shift_eV": {"r2SCAN": null}}, {"relaxed_in": "r2SCAN", "place": "the second atomic layer of GaAs", "sort": "in place of As", "height_over_the_boundary_A": -1.4, "neighbours": "4 Ga at 2.05 to 2.06 Å", "replaces_atom": 73, "counts_as_the_interface": true, "energy_eV": {"r2SCAN": 0.08, "HSE06": 0.06}, "band_offset_shift_eV": {"r2SCAN": null, "HSE06": null}}, {"relaxed_in": "r2SCAN", "place": "the first atomic layer of In₀.₂₅Ga₀.₇₅As", "sort": "in place of As", "height_over_the_boundary_A": 1.4, "neighbours": "3 Ga at 2.03 to 2.04 Å and 1 In at 2.23 Å", "replaces_atom": 81, "counts_as_the_interface": true, "energy_eV": {"r2SCAN": 0.0, "HSE06": 0.0}, "band_offset_shift_eV": {"r2SCAN": null, "HSE06": null}}, {"relaxed_in": "r2SCAN", "place": "the interior of In₀.₂₅Ga₀.₇₅As", "sort": "in place of As", "height_over_the_boundary_A": 13.2, "neighbours": "3 Ga at 2.04 Å and 1 In at 2.22 Å", "replaces_atom": 113, "counts_as_the_interface": false, "energy_eV": {"r2SCAN": -0.02, "HSE06": -0.02}}], "change_in_an_electrons_potential_energy": {"about": "In r²SCAN, with the dopant on that lowest site: the median over the other atoms in slices of 4 Å, against the deep atoms of GaAs.", "height_over_the_boundary_A": [-26, -22, -18, -14, -10, -6, -2, 1, 6, 10, 14, 18, 22, 26, 29], "eV": [-0.05, -0.04, -0.03, 0.0, 0.04, 0.11, 0.25, 0.34, 0.16, 0.01, -0.03, -0.05, -0.06, -0.06, -0.05]}, "why_null": ["For r²SCAN's shift, HSE06's shift, the lower density's shift and a shift in sites: the doped cell has a partly filled band or bent bands, so that the shift depends on where it's read."], "structures": {"about": "Cartesian positions in Å, both relaxed in r²SCAN. The doped one has the lowest site at the interface, and began from PET-MAD's relaxed structure. Atoms count from 1.", "cell": [[8.0147, 0.0, 0.0], [0.0, 8.0147, 0.0], [0.0, 0.0, 57.7388]], "boundary_z": 27.62, "clean": ["As 4.007 2.028 0.699", "As -0.001 6.035 0.699", "As 4.007 5.987 0.699", "As -0.001 1.980 0.699", "Ga -0.001 0.000 2.137", "Ga 4.007 4.008 2.137", "Ga 4.007 0.000 2.095", "Ga -0.001 4.007 2.095", "As 2.012 0.000 3.533", "As 6.020 4.007 3.533", "As 6.001 0.000 3.533", "As 1.994 4.007 3.533", "Ga 2.003 2.004 4.950", "Ga 6.010 6.011 4.950", "Ga 2.003 6.011 4.950", "Ga 6.011 2.004 4.950", "As 4.007 2.006 6.367", "As 0.000 6.014 6.367", "As 4.007 6.008 6.367", "As 0.000 2.001 6.367", "Ga 0.000 0.000 7.786", "Ga 4.007 4.007 7.786", "Ga 4.007 0.000 7.781", "Ga -0.001 4.007 7.781", "As 2.004 0.000 9.200", "As 6.011 4.007 9.201", "As 6.010 0.000 9.201", "As 2.002 4.007 9.201", "Ga 2.003 2.003 10.618", "Ga 6.010 6.011 10.617", "Ga 2.003 6.011 10.617", "Ga 6.011 2.004 10.618", "As 4.007 2.003 12.034", "As 0.000 6.011 12.034", "As 4.007 6.010 12.034", "As 0.000 2.003 12.034", "Ga 0.000 0.000 13.451", "Ga 4.007 4.007 13.451", "Ga 4.007 -0.001 13.451", "Ga 0.000 4.007 13.451", "As 2.003 -0.001 14.868", "As 6.010 4.007 14.868", "As 6.011 0.000 14.868", "As 2.004 4.007 14.868", "Ga 2.003 2.003 16.285", "Ga 6.011 6.011 16.285", "Ga 2.003 6.010 16.285", "Ga 6.011 2.003 16.285", "As 4.007 2.002 17.702", "As 0.000 6.009 17.702", "As 4.007 6.011 17.702", "As 0.000 2.004 17.702", "Ga 0.000 -0.001 19.116", "Ga 4.007 4.007 19.117", "Ga 4.007 -0.001 19.121", "Ga 0.000 4.006 19.121", "As 2.001 -0.001 20.536", "As 6.008 4.007 20.536", "As 6.013 -0.001 20.536", "As 2.006 4.006 20.536", "Ga 2.003 2.003 21.953", "Ga 6.011 6.010 21.953", "Ga 2.003 6.010 21.952", "Ga 6.010 2.003 21.953", "As 4.007 1.994 23.369", "As -0.001 6.001 23.369", "As 4.007 6.020 23.369", "As -0.001 2.012 23.369", "Ga -0.001 -0.001 24.765", "Ga 4.007 4.007 24.765", "Ga 4.006 0.000 24.808", "Ga -0.001 4.007 24.808", "As 1.979 0.000 26.203", "As 5.986 4.007 26.203", "As 6.034 -0.001 26.203", "As 2.027 4.007 26.203", "Ga 2.003 2.003 27.622", "Ga 6.010 6.011 27.622", "Ga 2.002 6.011 27.622", "Ga 6.010 2.003 27.622", "As 4.006 1.900 29.031", "As -0.001 5.907 29.031", "As 4.006 6.116 29.031", "As -0.001 2.108 29.031", "In -0.002 0.000 30.529", "In 4.005 4.008 30.529", "Ga 4.006 0.001 30.583", "Ga -0.002 4.008 30.583", "As 2.067 0.001 32.084", "As 6.074 4.008 32.084", "As 5.945 0.001 32.084", "As 1.937 4.008 32.084", "Ga 2.002 2.005 33.498", "Ga 6.009 6.012 33.498", "Ga 2.002 6.012 33.497", "Ga 6.009 2.004 33.498", "As 4.006 1.923 34.911", "As -0.002 5.930 34.911", "As 4.005 6.093 34.911", "As -0.002 2.086 34.911", "In -0.001 0.001 36.434", "In 4.006 4.009 36.435", "Ga 4.006 0.001 36.441", "Ga -0.002 4.008 36.442", "As 2.079 0.001 37.966", "As 6.086 4.008 37.966", "As 5.934 0.001 37.965", "As 1.926 4.008 37.966", "Ga 2.003 2.005 39.379", "Ga 6.010 6.012 39.380", "Ga 2.002 6.012 39.379", "Ga 6.010 2.004 39.379", "As 4.006 1.927 40.793", "As -0.001 5.934 40.793", "As 4.006 6.090 40.793", "As -0.001 2.083 40.793", "In 0.000 0.001 42.320", "In 4.008 4.008 42.320", "Ga 4.007 0.001 42.320", "Ga 0.000 4.008 42.320", "As 2.081 0.001 43.848", "As 6.089 4.008 43.848", "As 5.933 0.001 43.847", "As 1.925 4.008 43.847", "Ga 2.003 2.005 45.261", "Ga 6.011 6.012 45.262", "Ga 2.003 6.012 45.261", "Ga 6.010 2.004 45.261", "As 4.007 1.928 46.675", "As 0.000 5.936 46.675", "As 4.007 6.088 46.675", "As 0.000 2.080 46.675", "In 0.000 0.001 48.206", "In 4.008 4.008 48.207", "Ga 4.007 0.001 48.199", "Ga 0.000 4.008 48.199", "As 2.085 0.001 49.730", "As 6.093 4.008 49.730", "As 5.930 0.000 49.729", "As 1.923 4.008 49.730", "Ga 2.004 2.004 51.143", "Ga 6.011 6.012 51.143", "Ga 2.004 6.011 51.143", "Ga 6.011 2.004 51.143", "As 4.007 1.939 52.557", "As 0.000 5.947 52.557", "As 4.007 6.076 52.557", "As 0.000 2.068 52.557", "In 0.000 0.000 54.111", "In 4.007 4.007 54.112", "Ga 4.007 0.000 54.058", "Ga 0.000 4.007 54.058", "As 2.108 0.000 55.610", "As 6.115 4.007 55.610", "As 5.906 0.000 55.609", "As 1.899 4.008 55.610", "Ga 2.003 2.004 57.019", "Ga 6.011 6.011 57.019", "Ga 2.003 6.011 57.019", "Ga 6.010 2.004 57.019"], "doped": ["As 4.006 2.028 0.698", "As -0.001 6.036 0.698", "As 4.006 5.988 0.698", "As -0.001 1.981 0.698", "Ga -0.001 0.001 2.143", "Ga 4.007 4.008 2.143", "Ga 4.007 0.000 2.101", "Ga -0.001 4.008 2.101", "As 2.012 -0.001 3.546", "As 6.019 4.006 3.546", "As 6.001 -0.001 3.546", "As 1.994 4.006 3.546", "Ga 2.003 2.002 4.971", "Ga 6.010 6.009 4.971", "Ga 2.003 6.009 4.971", "Ga 6.010 2.002 4.971", "As 4.007 2.002 6.395", "As -0.001 6.010 6.395", "As 4.007 6.004 6.395", "As -0.001 1.997 6.395", "Ga 0.000 -0.005 7.821", "Ga 4.007 4.003 7.822", "Ga 4.007 -0.005 7.817", "Ga 0.000 4.003 7.817", "As 2.004 -0.007 9.243", "As 6.012 4.001 9.243", "As 6.010 -0.007 9.244", "As 2.002 4.001 9.243", "Ga 2.003 1.997 10.667", "Ga 6.012 6.004 10.669", "Ga 2.003 6.004 10.669", "Ga 6.011 1.997 10.667", "As 4.007 1.995 12.090", "As 0.000 6.002 12.095", "As 4.007 6.002 12.092", "As 0.000 1.995 12.092", "Ga 0.000 -0.008 13.519", "Ga 4.007 3.997 13.516", "Ga 4.007 -0.009 13.515", "Ga 0.000 3.996 13.519", "As 2.005 -0.010 14.941", "As 6.009 3.994 14.941", "As 6.009 -0.010 14.941", "As 2.006 3.994 14.941", "Ga 2.008 1.992 16.370", "Ga 6.010 5.999 16.363", "Ga 2.005 5.999 16.363", "Ga 6.007 1.992 16.370", "As 4.007 1.988 17.802", "As 0.000 5.997 17.783", "As 4.007 5.998 17.788", "As 0.000 1.990 17.786", "Ga 0.000 -0.016 19.208", "Ga 4.007 4.001 19.222", "Ga 4.007 -0.023 19.227", "Ga 0.000 3.994 19.211", "As 1.993 -0.025 20.639", "As 6.017 3.998 20.638", "As 6.021 -0.025 20.639", "As 1.997 3.998 20.638", "Ga 2.002 1.986 22.052", "Ga 6.035 5.992 22.084", "Ga 1.979 5.992 22.084", "Ga 6.011 1.986 22.053", "As 4.006 1.978 23.458", "As 0.000 5.981 23.553", "As 4.007 5.999 23.459", "As -0.001 1.993 23.469", "Ga 0.000 0.027 24.933", "Ga 4.007 3.994 24.867", "Ga 4.007 -0.024 24.899", "Ga 0.000 3.937 24.979", "As 2.018 0.028 26.324", "As 5.954 3.924 26.332", "As 5.997 0.029 26.323", "As 2.060 3.923 26.332", "Ga 2.311 1.962 27.884", "Ga 5.982 5.988 27.653", "Ga 2.031 5.987 27.653", "Ga 5.705 1.962 27.883", "C 4.008 1.889 29.019", "As -0.001 5.906 29.032", "As 4.007 6.101 29.077", "As 0.000 2.101 28.984", "In -0.001 0.024 30.509", "In 4.006 3.734 30.272", "Ga 4.006 0.290 30.272", "Ga -0.001 3.971 30.545", "As 2.144 0.056 31.944", "As 6.014 3.999 31.956", "As 5.869 0.055 31.944", "As 1.999 3.999 31.956", "Ga 2.001 2.021 33.391", "Ga 5.960 6.038 33.324", "Ga 2.054 6.038 33.323", "Ga 6.010 2.021 33.390", "As 4.006 1.939 34.820", "As 0.000 5.948 34.717", "As 4.007 6.113 34.811", "As -0.001 2.100 34.810", "In 0.000 -0.012 36.296", "In 4.006 4.026 36.332", "Ga 4.007 0.019 36.342", "Ga -0.001 4.047 36.301", "As 2.068 0.011 37.861", "As 6.096 4.034 37.858", "As 5.946 0.012 37.861", "As 1.917 4.034 37.858", "Ga 1.993 2.022 39.271", "Ga 6.012 6.029 39.285", "Ga 2.000 6.029 39.285", "Ga 6.019 2.023 39.270", "As 4.006 1.942 40.688", "As -0.001 5.949 40.710", "As 4.006 6.105 40.704", "As -0.002 2.099 40.705", "In -0.002 0.018 42.239", "In 4.006 4.018 42.231", "Ga 4.006 0.020 42.231", "Ga -0.002 4.023 42.240", "As 2.082 0.016 43.771", "As 6.084 4.020 43.772", "As 5.930 0.016 43.771", "As 1.927 4.020 43.772", "Ga 2.003 2.017 45.194", "Ga 6.008 6.025 45.190", "Ga 2.004 6.025 45.190", "Ga 6.008 2.017 45.194", "As 4.006 1.940 46.616", "As -0.002 5.947 46.611", "As 4.006 6.099 46.614", "As -0.002 2.091 46.614", "In -0.001 0.011 48.151", "In 4.006 4.019 48.153", "Ga 4.006 0.011 48.146", "Ga -0.001 4.019 48.144", "As 2.083 0.009 49.684", "As 6.091 4.017 49.683", "As 5.929 0.009 49.684", "As 1.921 4.017 49.683", "Ga 2.002 2.012 51.104", "Ga 6.010 6.019 51.104", "Ga 2.002 6.019 51.104", "Ga 6.010 2.012 51.103", "As 4.006 1.946 52.525", "As -0.001 5.953 52.526", "As 4.006 6.082 52.525", "As -0.001 2.075 52.525", "In -0.001 0.006 54.087", "In 4.006 4.013 54.087", "Ga 4.006 0.006 54.034", "Ga -0.001 4.013 54.035", "As 2.106 0.003 55.593", "As 6.114 4.011 55.593", "As 5.906 0.003 55.593", "As 1.899 4.011 55.593", "Ga 2.003 2.006 57.010", "Ga 6.010 6.014 57.010", "Ga 2.003 6.014 57.010", "Ga 6.010 2.006 57.010"]}, "run_times": ["r²SCAN relaxation in our DFT code, 19 runs (160 atoms): 259 to 955 s each on 16 vCPUs (AMD EPYC).", "search of the dopant's sites with the learned potential PET-MAD (160 atoms): 185 s on 16 vCPUs (AMD EPYC).", "r²SCAN single point in our DFT code, 13 runs (160 atoms): 273 to 474 s each on 32 vCPUs (AMD EPYC).", "HSE06 single point in our DFT code, 10 runs (160 atoms): 188 to 228 s each on 32 vCPUs (AMD EPYC).", "r²SCAN single point in our DFT code, 10 runs (160 atoms): 93 to 126 s each on 16 vCPUs (AMD EPYC).", "r²SCAN relaxation in our DFT code, 4 runs (320 atoms): 176 to 404 s each on 32 vCPUs (AMD EPYC).", "r²SCAN single point in our DFT code, 4 runs (320 atoms): 431 to 874 s each on 60 vCPUs (AMD EPYC, Intel Xeon).", "r²SCAN band edges of a bulk crystal in our DFT code, 4 runs (2 to 8 atoms): 2 to 16 s each on 16 vCPUs (AMD EPYC).", "HSE06 band edges of a bulk crystal in our DFT code, 2 runs (2 to 8 atoms): 8 to 35 s each on 16 vCPUs (AMD EPYC)."]}